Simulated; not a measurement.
{"formula": "BiSI", "space_group": "Pnma", "property": "relaxed structure and ground state", "method": {"name": "vdW-DF2", "program": "VASP 6.6.1", "in_general": "The crystal is relaxed with density functional theory in VASP, a plane-wave PAW code, using vdW-DF2, a nonlocal van der Waals functional, with spin. DFT starts from a learned potential's guess (PET-MAD or PET-OMat) where that lies near the starting structure, and from the starting structure too where the guess goes far. A few collinear magnetic orders are tried wherever a moment survives, and the relaxation keeps the starting symmetry unless such an order lowers it. All this is at 0 K, for perfectly ordered crystals, without zero-point energy, spin–orbit coupling or a Hubbard U. VASP gives the energies, forces and stresses, and our own optimiser moves the atoms and the cell, with the stress corrected for the finite cutoff.", "caveats": ["Spin–orbit coupling, which is left out, may narrow or close this gap. In our tests on 266 insulators with bismuth, pooled over methods from PBE and r²SCAN to hybrids and G₀W₀, it took 0.45 eV off the gap in the median, and up to 1.7."]}, "values": {"volume_Å3_per_atom": 36.09, "density_g_per_cm3": 5.64, "formation_energy_eV_per_atom": -0.444, "band_gap_eV": 1.61, "least_direct_gap_eV": 1.62, "magnetic_order": "none"}, "structure": {"cell": {"a": 9.06, "b": 4.35, "c": 10.988}, "sites": [["Bi", "4c", 0.1175, 0.25, 0.124], ["S", "4c", 0.3407, 0.25, 0.4589], ["I", "4c", 0.5093, 0.25, 0.8271]], "relaxed_in": "vdW-DF2", "starting_structure": "a measured one from the Crystallography Open Database", "before_relaxation": {"space_group": "Pnma", "cell": {"a": 8.46, "b": 4.14, "c": 10.15}, "sites": [["Bi", "4c", 0.13, 0.25, 0.127], ["S", "4c", 0.325, 0.25, 0.46], ["I", "4c", 0.48, 0.25, 0.82]]}}, "measured": ["Measured at an unlisted temperature: a = 8.460 Å, b = 4.140 Å and c = 10.150 Å (Dönges, Zeitschrift für anorganische und allgemeine Chemie 263, 112, 1950; COD 1535800). The relaxed volume is 21.8% larger. In the measured cell, the relaxed fractional coordinates put every atom within 0.26 Å of its measured place."], "notes_on_the_results": {"notes": ["Relaxed BiSI: space group Pnma, 12 atoms in the primitive cell, 36.09 Å³ per atom, 5.64 g/cm³", "Neighbours: Bi has 3 S (1 at 2.67 and 2 at 2.86 Å) and 2 I at 3.32 Å. S has 3 Bi (1 at 2.67 and 2 at 2.86 Å). I has 2 Bi at 3.32 Å (82° apart).", "The strongest bonds, judged by their lengths, form chains, and the shortest contact between those is S–I at 3.81 Å.", "DFT ends in this structure both from the starting structure and from a learned potential's guess.", "Formation energy: −0.444 eV per atom, from rhombohedral Bi (space group R-3m), orthorhombic S₈ (space group Fddd) and solid I₂ (space group Cmce).", "Magnetism: no moments survive from a start with parallel spins.", "Band gap (vdW-DF2): 1.61 eV, indirect, from a point near k = (0.33, 0, 0.22) to a point near k = (0.33, 0, 0.44). At their nearest, the two edges' k-points lie 0.13 Å⁻¹ apart. The least direct gap is 1.62 eV, at a point near k = (0.28, 0, 0.41). Spin–orbit coupling, which is left out, may narrow or close this gap. In our tests on 266 insulators with bismuth, pooled over methods from PBE and r²SCAN to hybrids and G₀W₀, it took 0.45 eV off the gap in the median, and up to 1.7. Here k is in the reciprocal axes of the conventional cell."]}, "run_times": {"this_calculation": ["VASP, vdW-DF2 single point, 2 runs (12 atoms, spin-polarised, light settings): 50 s (12 k-points) and 55 s (16 k-points) on 16 vCPUs.", "The learned potential PET-OMat, finite-difference Hessian to precondition DFT's relaxation, 4 runs (12 atoms): 7 to 9 s each on 4 vCPUs (Intel Xeon), summing to 32 s.", "VASP, vdW-DF2 relaxation, 4 runs (12 atoms): from 1.9 min (8 k-points, 3 steps) to 6.1 min (8 k-points, 9 steps) on 16 vCPUs, summing to 19 min.", "VASP, vdW-DF2 single point with band energies (12 atoms, 24 k-points, bands at 117 k-points): 4.9 min on 16 vCPUs (AMD EPYC).", "Together these used 7.0 vCPU-hours."]}}